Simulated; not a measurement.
{"reaction": "HfCl(OH)3 → HfCl(OH)2 + OH", "what": "Loss of OH from chlorotrihydroxohafnium as a radical, in the gas", "ligands": {"OH": "hydroxo"}, "about": "Each species is calculated as one uncharged molecule in vacuum, in its lowest form found, whatever its form in a real solid, liquid or vapour. Molecules are chosen to fill series, and some have never been made.", "series": ["Loss of OH from MCl(OH)3 as a radical, in the gas", "Loss of X from HfClX3 as a radical, in the gas", "Loss of OH from Hf(OH)3Z as a radical, in the gas", "Loss of OH from Hf(OH)ₙCl₄₋ₙ as a radical, in the gas"], "method": {"program": "The DFT code, in Gaussian basis sets, with all electrons and scalar relativity (X2C).", "structures": "Shapes, conformers and spins were searched with the learned potential OrbMol-v2. The lowest few of each spin were then relaxed in PBE0-D3(BJ), which also gave the harmonic vibrations. That used x2c-TZVPPall on C and H, and the energies' basis on other atoms.", "energies": "Single points on those structures, each with a search for lower electronic states, in x2c-TZVPPall (quadruple zeta from K on) with added diffuse functions, and with no counterpoise correction. Open shells are unrestricted, and so is a singlet where that lowers it. Each species has the spin that is lowest in ωB97M-V, which is the main method. ωB97M(2) is a double hybrid. Its second-order term can fail badly for a partly filled d shell, above all in the first row.", "CCSD(T)": "On restricted Hartree–Fock orbitals, in x2c-TZVPPall, plus MP2's change on going to x2c-QZVPPall with added diffuse functions. Hf to Hg instead have cc-pwCVTZ-PP and cc-pwCVQZ-PP, with core potentials. The valence is correlated, with any shells just under it, and the rest is frozen. It isn't extrapolated to a complete basis.", "thermal_terms": "An ideal gas at 1 bar, of rigid rotors with PBE0-D3(BJ)'s unscaled harmonic vibrations. The entropy of modes under about 100 cm⁻¹ is damped by Grimme's formula. Only one conformer counts, so entropies and free energies of floppy molecules are rough. All the methods share these terms, and the spin–orbit shift.", "charges_and_bond_orders": "Intrinsic charges and spin populations come from the DFT code's own form of intrinsic atomic orbitals, and bond orders are Wiberg–Mayer indices in similar orbitals.", "spin_orbit_coupling": "Its shift is that of self-consistent two-component PBE0, in a triple-zeta basis with spin–orbit core potentials on heavy atoms. A light degenerate radical has its first-order lowering instead, and a free F, Cl or Br atom has its hydride's shift plus that lowering (an atom's from the DFT code's built-in PBE atom)."}, "check_against_measurements": "This reaction counts as unchecked, as the check had too few cases like it. On 30 measured transition metals' bond enthalpies (nearly all to F, Cl or methyl, and none of them to Zr or Hf), ωB97M-V is off by a mean of 18 kJ/mol (4.8%), and passes the marks that were set beforehand.", "check_of_the_search": "Of 139 random reactions that were searched again, with 2.5 times the effort and other random starts, 0 of 263 species and 2 of 32 saddles came out over 4 kJ/mol lower. The largest fall in a barrier was 41 kJ/mol (13%). The reaction enthalpies moved by a mean of 0.1 kJ/mol (0.04%). That leaves out 1 whose repeat hadn't ended.", "products_less_reactants": {"enthalpy_at_298_K_kJ_per_mol": {"ωB97M-V": 544.6, "PBE0-D3(BJ)": 528.5, "r²SCAN-D4": 532.2, "ωB97M(2)": 543.5, "CCSD(T)": 549.3}, "agreement": "The 5 values agree on its sign. They span 21 kJ/mol, or 4% of ωB97M-V's.", "its_parts_kJ_per_mol": {"ωB97M-V electronic energy": 552.8, "spin–orbit shift": -1.0, "PBE0-D3(BJ) zero-point energy": -10.8, "heating to 298 K": 3.6}, "PBE0-D3(BJ)_entropy_at_298_K_J_per_mol_K": 150, "ωB97M-V_Gibbs_energy_at_1_bar_kJ_per_mol": {"298 K": 500, "500 K": 471, "700 K": 443}, "D3(BJ)_dispersion's_part_of_PBE0's_value_kJ_per_mol": 4.0}, "the_broken_bond_in_PBE0-D3(BJ)": {"ligand": "OH", "distances_Å": {"Hf–O": 1.908}, "bond_order": 1.04, "relaxed_force_constant_N_per_m": 339, "ligand's_intrinsic_charge_e": -0.38, "ligand's_Bader_charge_e": -0.66, "electronic_energy_to_part_the_unrelaxed_fragments_kJ_per_mol": 566, "their_relaxation_afterwards_kJ_per_mol": {"the rest": -28, "the ligand": -1}}, "ceilings_on_the_rate": {"method": "A rough ceiling, as no path was searched: the equilibrium constant, times the rate at which the two products would rejoin if every collision of hard spheres 5 Å across did so, and at most kT/h. A barrier to rejoining, a change of spin or the need to line up makes the real rate lower, perhaps by powers of ten. It's the forward rate alone, in the high-pressure limit, so a small molecule at a reactor's pressure can be far slower, and a surface far faster. The rates aren't checked against measurements, and an error of 10 kJ/mol changes one 8-fold at 300 °C. The methods share their entropies, whose error can be tenfold too, and isn't in the spread.", "200 °C": {"log10_of_the_rate_per_s": {"ωB97M-V": -42.4, "PBE0-D3(BJ)": -40.6, "r²SCAN-D4": -41.0, "ωB97M(2)": -42.3, "CCSD(T)": -42.9}, "spread_across_methods_in_powers_of_ten": 2.3, "in_ωB97M-V": {"set_by": "the products' parting", "ΔH_kJ_per_mol": 543, "log10_of_the_prefactor_of_exp(−ΔH/RT)_per_s": 17.6}}, "300 °C": {"log10_of_the_rate_per_s": {"ωB97M-V": -32.0, "PBE0-D3(BJ)": -30.6, "r²SCAN-D4": -30.9, "ωB97M(2)": -31.9, "CCSD(T)": -32.5}, "spread_across_methods_in_powers_of_ten": 1.9, "in_ωB97M-V": {"set_by": "the products' parting", "ΔH_kJ_per_mol": 542, "log10_of_the_prefactor_of_exp(−ΔH/RT)_per_s": 17.4}}, "400 °C": {"log10_of_the_rate_per_s": {"ωB97M-V": -24.7, "PBE0-D3(BJ)": -23.5, "r²SCAN-D4": -23.8, "ωB97M(2)": -24.7, "CCSD(T)": -25.1}, "spread_across_methods_in_powers_of_ten": 1.6, "in_ωB97M-V": {"set_by": "the products' parting", "ΔH_kJ_per_mol": 541, "log10_of_the_prefactor_of_exp(−ΔH/RT)_per_s": 17.3}}}, "species": [{"species": "HfCl(OH)3", "name": "chlorotrihydroxohafnium", "formula": "H3ClHfO3", "spin": "singlet", "starts_relaxed": {"by the learned potential": 32, "by DFT, until clearly higher": 3}, "in_PBE0-D3(BJ)": {"bonds_to_the_centre": [{"ligand": "Cl", "count": 1, "distances_Å": {"Hf–Cl": 2.361}, "bond_order": 0.91, "relaxed_force_constant_N_per_m": 220, "ligand's_intrinsic_charge_e": -0.43}, {"ligand": "OH", "count": 3, "distances_Å": {"Hf–O": 1.908}, "bond_order": 1.04, "relaxed_force_constant_N_per_m": 339, "ligand's_intrinsic_charge_e": -0.38}], "angles_degrees": {"Cl–Hf–O": [109], "O–Hf–O": [110]}, "centre's_charge_e": {"intrinsic": 1.57, "Bader": 2.66}, "dipole_moment_D": 3.56, "highest_filled_level_eV": -8.7, "orbital_gap_eV": 8.06, "zero_point_energy_kJ_per_mol": 100.2, "entropy_at_298_K_J_per_mol_K": 401, "strongest_harmonic_infrared_bands_[cm⁻¹,km/mol]": [[163, 124], [221, 176], [275, 574], [692, 298], [4018, 676]], "atoms_Å": "Hf 0.000 0.000 0.000; Cl 2.241 0.305 -0.678; O -0.029 -0.903 1.681; H -0.189 -0.933 2.618; O -0.842 1.704 0.170; H -1.466 2.366 -0.107; O -0.917 -1.044 -1.308; H -1.337 -1.844 -1.606"}}, {"species": "HfCl(OH)2", "name": "chlorodihydroxohafnium", "formula": "H2ClHfO2", "spin": "doublet", "⟨S²⟩_in_ωB97M-V": 0.751, "starts_relaxed": {"by the learned potential": 32, "by DFT, until clearly higher": 5}, "in_PBE0-D3(BJ)": {"bonds_to_the_centre": [{"ligand": "Cl", "count": 1, "distances_Å": {"Hf–Cl": 2.351}, "bond_order": 0.93, "relaxed_force_constant_N_per_m": 219, "ligand's_intrinsic_charge_e": -0.43}, {"ligand": "OH", "count": 2, "distances_Å": {"Hf–O": 1.894}, "bond_order": 1.08, "relaxed_force_constant_N_per_m": 398, "ligand's_intrinsic_charge_e": -0.36}], "angles_degrees": {"Cl–Hf–O": [120], "O–Hf–O": [120]}, "centre's_charge_e": {"intrinsic": 1.15, "Bader": 2.07}, "centre's_intrinsic_spin_population": 1.04, "dipole_moment_D": 3.37, "highest_filled_level_eV": -5.13, "orbital_gap_eV": 3.37, "zero_point_energy_kJ_per_mol": 66.8, "entropy_at_298_K_J_per_mol_K": 368, "strongest_harmonic_infrared_bands_[cm⁻¹,km/mol]": [[254, 180], [320, 174], [703, 164], [722, 81], [4030, 508]], "atoms_Å": "Hf 0.000 0.000 0.000; Cl -1.683 1.581 0.442; O 0.648 -1.111 1.390; H 1.060 -1.726 1.986; O 0.718 -0.167 -1.744; H 1.162 -0.347 -2.565"}}, {"species": "OH", "name": "hydroxyl radical", "formula": "HO", "smiles": "[OH]", "spin": "doublet", "⟨S²⟩_in_ωB97M-V": 0.753}], "run_times": ["search over shapes, conformers and spins, with the learned potential OrbMol-v2, 3 runs (2 to 8 atoms): 14 to 35 s each on 4 vCPUs (AMD EPYC, Intel Xeon).", "PBE0-D3(BJ) relaxations and vibrations, in the DFT code, 3 runs (2 to 8 atoms): 5 to 755 s each on 4 vCPUs (AMD EPYC).", "single points in four functionals, with PBE0's charges and bond orders, in the DFT code, 3 runs (2 to 8 atoms): 8 to 96 s each on 4 vCPUs (AMD EPYC).", "PBE0 single points without and with spin–orbit coupling, in the DFT code, 3 runs (2 to 8 atoms): 4 to 24 s each on 4 vCPUs (AMD EPYC).", "CCSD(T) in a triple-zeta basis, and MP2 in a quadruple-zeta one, in the DFT code (8 atoms): 47 s on 16 vCPUs (AMD EPYC).", "CCSD(T) in a triple-zeta basis, and MP2 in a quadruple-zeta one, in the DFT code (6 atoms): 209 s on 8 vCPUs (AMD EPYC).", "CCSD(T) in a triple-zeta basis, and MP2 in a quadruple-zeta one, in the DFT code (2 atoms): 3 s on 4 vCPUs (AMD EPYC).", "PBE0-D3(BJ) single points of the two unrelaxed fragments, in the DFT code (6 atoms): 8 s on 4 vCPUs (AMD EPYC)."]}